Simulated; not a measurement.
{"fragment": "Ru(EtCp)2", "formula": "RuC14H18", "covered_by": "CH3*, 10 in the cell, or 6.2 a nm²", "abbreviations": {"EtCp": "ethylcyclopentadienyl, C7H9"}, "face": "RuAl(100)", "about": "Part of a network of reactions for the thermal atomic layer deposition of RuAl on itself. The slab was cut from the crystal at rev-vdW-DF2's lattice (a = 2.993 Å), and is 8.8 Å thick, with its lowest 57% of atoms held and Al outermost. In rev-vdW-DF2 it had the lowest surface energy of 8 endings of 5 low-index faces that aren't polar, each in its smallest cell, at chemical potentials midway between those of the film's equilibria with its two neighbouring solids. In rev-vdW-DF2's tests of this slab with Cl, CO and an adatom, a finer k-mesh than the energies' moved an energy of adsorption by up to 0.02 eV (0.9%), a wider cell (where the site was the same) by 0.02 eV (0.9%), and more held layers by 0.02 eV (1.2%), where the percentages are of those energies' mean size.", "method": "Plane-wave PAW DFT in our DFT code. rev-vdW-DF2 made the structures and vibrations, from starts that learned potentials proposed, and r²SCAN+rVV10, optB88-vdW and RPBE are single points on those structures. optB88-vdW is close kin to rev-vdW-DF2, so their agreement shows little. RPBE has no dispersion, so it binds large fragments too weakly, to the slab and to each other. A star marks what is adsorbed. Energies are electronic, with no zero-point energy unless they say so. PET-MAD ran with D3 dispersion. The slab is Al72Ru54, with its lowest 72 atoms held, in a cell of 1.61 nm² by 30 Å, with a dipole correction. Its k-mesh is 2×2 shifted for structures and 3×3 for energies, which are extrapolated from a Gaussian smearing of 0.2 eV. Each energy had a search for lower electronic states. rev-vdW-DF2's also tested for a magnet, and the other methods have spin only where it found one. In a bond or a structure the slab's atoms are marked (s) and the layer's (l), and z is from the slab's highest atom under the layer alone. Atoms count as bonded within 1.22 times the sum of their covalent radii plus 0.1 Å, and hollows of different stacking aren't told apart. Wavenumbers are with the slab held still, so by the reduced mass the stretch of a bond to one of its atoms is too low, by up to about half where that atom is much the lighter. The layer is held still too, so the stretch of a heavy atom's bond to one of its light atoms can be several times too low. The layer's copies are spectators, and whatever the equation names is added to them. Every structure has that same count, which stay whole on the slab but are arranged anew, and its energy is taken against the layer alone, as its own search arranged it, which needn't be the lowest way. What is added can squeeze the spectators into the rest of a small cell, which can cost more than on a wide face at this coverage. Only a metal atom that is added, bare or in a complex, may bond to spectators, and not if one of its ligands is their like. Any other bond to one counts as another species, and so as another step. Whether such a layer would form, or last at a process's temperature, isn't tested here.", "the_layer_alone_in_rev-vdW-DF2": {"copies_by_their_bonds": {"C to 1 Al": 10}}, "known_errors": ["Against 9 binding energies of H, O and small molecules on Ru, Rh and Ir, derived from measurements, the mean absolute error was 0.33 eV (29% of the mean size) in rev-vdW-DF2, 0.49 (43%) in r²SCAN+rVV10, 0.33 (29%) in optB88-vdW and 0.29 (25%) in RPBE. In rev-vdW-DF2, all of them were too strong. RPBE's error is mostly that of NH₃ and two alkanes, which it binds too weakly or not at all. In rev-vdW-DF2, 7 differences between them of over 0.2 eV (0.61 on average) were 25% off, and 100% had the right sign. So rev-vdW-DF2 missed our pass mark (0.2 eV and 25%, with differences under 50% off and 85% right in sign). Trends between faces are barely tested. No measured case had a halogen, a precursor or a large ligand, or was on Mo or a compound.", "In all 26 whole reactions that were checked against tabulated enthalpies (of metal halides, carbonyls and RuO₄), all four methods put the way from the gaseous precursor to the film too far uphill, by a mean 1.6 to 1.9 eV a molecule (47% to 57% of the mean size). Their spread doesn't show this error, and how it's shared among the steps is unknown.", "That check is of clean faces. Among spectators only two values were checked, water's binding among O on Ru and CO's barrier to burning among O on Rh (with 0.44 of a layer, against the measured 0.5), and the mean absolute error was 0.18 eV (20% of the mean size) in rev-vdW-DF2, 0.33 (37%) in r²SCAN+rVV10, 0.18 (21%) in optB88-vdW and 0.27 (30%) in RPBE. These are too few for a pass.", "A lower arrangement may exist. A fragment that is no step's reactant has seldom had such a start.", "Of 161 random states and tops on covered faces, a search twice as long from another seed found one lower by over 0.1 eV for 29 (18%), by 1.12 eV at most, and only a higher one for 25. It found one for 1 of the 2 that had none.", "In 14 random cases with no spin in the narrower cells, VASP's r²SCAN+rVV10 gave the saddles' heights over their two ends within 0.008 eV of this program's on average (1.0% of their mean size), and 0.04 eV at worst."], "search": "The learned potential PET-MAD relaxed 56 starts, and then 32 changes to the lowest. The starts brought the free molecule down onto the layer or into a hole in it, or took its poses from the clean face, so a lower form may lie behind a barrier. Another learned potential relaxed the lowest again. DFT relaxed 6 of the proposed structures. The given state is from one that was taken from the path of a step.", "reaction": "Ru(EtCp)2(g) → Ru(EtCp)2*", "its_energy_eV": {"covered": {"rev-vdW-DF2": -0.78, "r²SCAN+rVV10": -0.97, "optB88-vdW": -1.01, "RPBE": 1.28, "range": "2.29 eV, 227% of their mean size (0.23 eV without RPBE)", "signs": "differ, but only by RPBE's"}, "clean": {"rev-vdW-DF2": -0.75, "r²SCAN+rVV10": -0.79, "optB88-vdW": -0.88, "RPBE": 0.29}}, "rise_from_the_clean_face_eV": {"rev-vdW-DF2": -0.03, "r²SCAN+rVV10": -0.18, "optB88-vdW": -0.13, "RPBE": 0.99, "range": "1.17 eV, 352% of their mean size (0.15 eV without RPBE)", "signs": "differ, but only by RPBE's"}, "in_rev-vdW-DF2": {"bonded": "C to 1 Al", "bonded_on_the_clean_face": "no bond to the slab", "bonds_to_the_slab_Å": {"C28–Al(s)": [2.5]}, "own_bonds_Å": {"C2–C6": 1.53, "Ru1–C9": 2.19, "C6–C9": 1.5, "Ru1–C10": 2.18, "C9–C10": 1.44, "Ru1–C12": 2.19, "C10–C12": 1.43, "Ru1–C14": 2.19, "C12–C14": 1.43, "Ru1–C16": 2.18, "C9–C16": 1.44, "C14–C16": 1.43, "C18–C22": 1.53, "Ru1–C25": 2.21, "C22–C25": 1.5, "Ru1–C26": 2.18, "C25–C26": 1.44, "Ru1–C28": 2.17, "C26–C28": 1.45, "Ru1–C30": 2.16, "C28–C30": 1.45, "Ru1–C32": 2.19, "C25–C32": 1.44, "C30–C32": 1.43}, "bader_charge_e": -0.02, "bader_charges_e": {"Ru1": 0.63, "C2": 0.03, "C6": 0.08, "C9": -0.08, "C10": -0.11, "C12": -0.1, "C14": -0.1, "C16": -0.11, "C18": 0.03, "C22": 0.07, "C25": -0.09, "C26": -0.15, "C28": -0.34, "C30": -0.14, "C32": -0.14}, "work_function_eV": {"the_layer_alone": 5.01, "with_it": 4.22}, "wavenumbers_cm-1": "23 32 41 45 63 65 82 87 110 123 146 171 182 219 231 265 276 341 368 388 396 413 428 458 469 562 583 585 596 623 627 763 767 773 791 806 814 819 826 833 850 864 883 885 895 966 967 996 1009 1014 1032 1038 1044 1046 1049 1057 1059 1181 1191 1208 1217 1246 1250 1296 1303 1324 1333 1351 1359 1362 1366 1373 1384 1419 1425 1439 1443 1449 1452 1456 1460 2903 2907 2947 2951 2957 2959 3013 3014 3022 3022 3049 3125 3126 3129 3139 3145 3146 3193", "to_the_nearest_spectators_Å": ["H27–H(l) 1.91", "H33–H(l) 2.00", "H27–H(l) 2.13"], "structure_Å": "Ru1 0.00 0.00 4.31; C2 3.44 0.40 5.89; H3 3.34 0.08 4.85; H4 4.38 0.01 6.29; H5 3.50 1.50 5.90; C6 2.26 -0.09 6.73; H7 2.25 -1.19 6.76; H8 2.39 0.24 7.78; C9 0.91 0.38 6.26; C10 -0.34 -0.31 6.45; H11 -0.46 -1.28 6.92; C12 -1.39 0.51 5.93; H13 -2.45 0.26 5.91; C14 -0.81 1.71 5.41; H15 -1.34 2.53 4.93; C16 0.61 1.64 5.62; H17 1.33 2.39 5.33; C18 0.60 -3.75 4.79; H19 0.52 -3.10 5.67; H20 0.33 -4.78 5.09; H21 1.66 -3.78 4.48; C22 -0.31 -3.27 3.67; H23 -1.37 -3.31 3.99; H24 -0.23 -3.97 2.82; C25 -0.01 -1.89 3.17; C26 -0.96 -0.97 2.61; H27 -2.04 -1.13 2.57; C28 -0.26 0.22 2.17; H29 -0.73 1.17 1.92; C30 1.15 0.02 2.48; H31 1.95 0.73 2.29; C32 1.28 -1.27 3.07; H33 2.22 -1.71 3.43; Al(s) -0.04 0.59 -0.29; H(l) -3.35 0.24 2.38; H(l) 3.32 -2.90 2.25; H(l) -3.43 -2.71 2.26"}, "notes": ["Ru(EtCp)2* is bound differently on the clean face (no bond to the slab), so the two faces' values are of unlike states."], "run_times": ["a search for a fragment's layers with the learned potential PET-MAD (214 atoms): 13,337 s on 16 vCPUs (Intel Xeon).", "anneals by molecular dynamics, and relaxations with a learned potential, and not DFT (166 atoms): 128 s on one shared H100.", "relaxations with a learned potential, and not DFT, 2 runs (166 to 199 atoms): 1 to 3 s each on one shared H100.", "rev-vdW-DF2 relaxation of a slab in our DFT code, 10 runs (166 to 199 atoms): 156 to 1,572 s each on 16 vCPUs (AMD EPYC, Intel Xeon).", "rev-vdW-DF2 single point on a slab in our DFT code, with a search for lower electronic states, 4 runs (166 to 199 atoms): 47 to 787 s each on 16 vCPUs (AMD EPYC, Intel Xeon).", "a search for a fragment's poses with the learned potential PET-MAD (159 atoms): 1,028 s on 16 vCPUs (AMD EPYC).", "a search for a fragment's poses among spectators with the learned potential PET-MAD (199 atoms): 1,421 s on 16 vCPUs (AMD EPYC).", "r²SCAN+rVV10 single point on a slab in our DFT code, with a search for lower electronic states, 2 runs (166 to 199 atoms): 328 to 341 s each on 16 vCPUs (AMD EPYC, Intel Xeon).", "optB88-vdW single point on a slab in our DFT code, with a search for lower electronic states, 2 runs (166 to 199 atoms): 112 to 135 s each on 16 vCPUs (Intel Xeon).", "RPBE single point on a slab in our DFT code, with a search for lower electronic states, 2 runs (166 to 199 atoms): 164 to 245 s each on 16 vCPUs (Intel Xeon).", "rev-vdW-DF2 force constants of an adsorbate by finite differences in our DFT code, 6 runs (199 atoms): 1,061 to 2,501 s each on 16 vCPUs (AMD EPYC, Intel Xeon)."]}